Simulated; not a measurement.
{"formula": "C15H11NO3", "space_group": "P-1", "property": "Bader charges", "method": {"name": "r²SCAN+rVV10, with Bader's analysis of the density", "program": "our DFT code", "known_error": "In our tests on over 100 crystals, our DFT code's and VASP's mean charges of an element differed by 0.01 e in the median, and by about 0.3 e at most, in perchlorates, where our DFT code's match a calculation with all the electrons."}, "notes": ["Sites are numbered by element in the order of the structure's list, and are given only where an element's atoms differ by 0.05 e or more.", "A Bader charge is not an oxidation state: in a salt it's usually smaller, and in an alloy it also counts how the atoms share the space.", "Our own script averages the atoms' charges, and gives any maximum of the density on a bond between two like atoms of a non-metal or metalloid to those atoms.", "The remaining notes are on the crystal's structure and ground state.", "In a crystal of molecules, the gap in r²SCAN+rVV10 was typically 35 to 45% narrower than by G₀W₀ in our tests."], "values": {"mean_charges_e": {"C": 0.24, "H": 0.13, "O": -1.24, "N": -1.28}, "charges_of_unlike_sites_e": {"C1": 0.0, "C2": 0.0, "C3": -0.04, "C4": -0.03, "C5": 0.4, "C6": 0.31, "C7": -0.03, "C8": 1.45, "C9": -0.04, "C10": -0.01, "C11": -0.02, "C12": -0.02, "C13": 1.62, "C14": -0.02, "C15": -0.03, "H1": 0.08, "H2": 0.07, "H3": 0.09, "H4": 0.11, "H5": 0.04, "H6": 0.1, "H7": 0.66, "H8": 0.1, "H9": 0.07, "H10": 0.05, "H11": 0.1}, "mean_basin_volumes_Å3": {"C": 9.6, "H": 5.7, "O": 17.0, "N": 10.9}}, "structure": {"cell": {"a": 6.37, "b": 9.653, "c": 10.149, "alpha": 66, "beta": 74.45, "gamma": 75.82}, "sites": [["C", "2i", 0.0277, 0.2021, 0.4438], ["C", "2i", 0.0171, 0.3388, 0.8009], ["C", "2i", 0.0369, 0.3143, 0.9417], ["C", "2i", 0.0655, 0.8484, 0.4086], ["C", "2i", 0.092, 0.7843, 0.6599], ["C", "2i", 0.1147, 0.7454, 0.9146], ["C", "2i", 0.1871, 0.3961, 0.6854], ["C", "2i", 0.1979, 0.3168, 0.1215], ["C", "2i", 0.2202, 0.3488, 0.9647], ["C", "2i", 0.28, 0.8834, 0.3599], ["C", "2i", 0.3072, 0.8201, 0.6114], ["C", "2i", 0.3718, 0.4298, 0.7095], ["C", "2i", 0.3733, 0.9367, 0.2023], ["C", "2i", 0.3901, 0.4072, 0.8503], ["C", "2i", 0.3994, 0.8677, 0.4635], ["H", "2i", 0.0295, 0.1364, 0.6716], ["H", "2i", 0.1251, 0.6873, 0.2186], ["H", "2i", 0.1348, 0.8641, 0.887], ["H", "2i", 0.1929, 0.2295, 0.4069], ["H", "2i", 0.1755, 0.4154, 0.5743], ["H", "2i", 0.2789, 0.676, 0.9115], ["H", "2i", 0.3717, -0.0029, 0.9437], ["H", "2i", 0.4036, 0.8088, 0.6892], ["H", "2i", 0.4346, 0.105, 0.5731], ["H", "2i", 0.5006, 0.4759, 0.6174], ["H", "2i", 0.4718, 0.5621, 0.1297], ["O", "2i", 0.27, 0.9475, 0.11], ["O", "2i", 0.3274, 0.3361, 0.1803], ["O", "2i", 0.4272, 0.0277, 0.8334], ["N", "2i", 0.0016, 0.7385, 0.8094]], "relaxed_in": "r²SCAN+rVV10", "starting_structure": "a measured one from the Crystallography Open Database"}, "ground_state": {"method": "r²SCAN+rVV10", "program": "our DFT code", "energy_above_hull_meV_per_atom": 173, "magnetic_order": "none"}, "notes_on_the_results": {"notes": ["The remaining notes are on the crystal's structure and ground state.", "Its volume ends 7% smaller than in the measured structure from which it began. The calculation leaves out thermal and zero-point expansion."]}, "run_times": {"this_property": ["Our DFT code, r²SCAN+rVV10 single point with Bader charges (60 atoms, 72 k-points): 32 s on 16 vCPUs (Intel Xeon)."]}}